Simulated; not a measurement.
{"formula": "Ga4SnSe7", "space_group": "Pc", "property": "relaxed structure and ground state", "method": {"name": "revPBE", "program": "dft", "in_general": "The crystal is relaxed with density functional theory in a plane-wave PAW code, using revPBE, a GGA functional, with spin. DFT starts from a learned potential's guess (PET-MAD or PET-OMat) where that lies near the starting structure, and from the starting structure too where the guess goes far. A few collinear magnetic orders are tried wherever a moment survives, and the relaxation keeps the starting symmetry unless such an order lowers it. All this is at 0 K, for perfectly ordered crystals, without zero-point energy, spin–orbit coupling, a Hubbard U or long-range dispersion forces."}, "structure": {"cell": {"a": 7.832, "b": 6.953, "c": 13.55, "beta": 105.37}, "sites": [["Ga", "2a", 0, 0.0496, 0], ["Ga", "2a", 0.2423, 0.4311, 0.5008], ["Ga", "2a", 0.3579, 0.2418, 0.2336], ["Ga", "2a", 0.4931, 0.0621, -0.0016], ["Sn", "2a", 0.8272, 0.3405, 0.1837], ["Se", "2a", 0.0837, 0.0529, 0.1888], ["Se", "2a", 0.2092, 0.2364, 0.9228], ["Se", "2a", 0.3725, 0.4299, 0.6827], ["Se", "2a", 0.4711, 0.268, 0.4264], ["Se", "2a", 0.588, 0.0401, 0.1875], ["Se", "2a", 0.7296, 0.2499, 0.9577], ["Se", "2a", 0.9553, 0.2767, 0.4336]], "relaxed_in": "revPBE", "starting_structure": "a measured one from the Crystallography Open Database", "before_relaxation": {"space_group": "Pc", "cell": {"a": 7.577, "b": 6.666, "c": 13.023, "beta": 106.68}, "sites": [["Ga", "2a", 0, 0.0616, 0], ["Ga", "2a", 0.2491, 0.4235, 0.5075], ["Ga", "2a", 0.3723, 0.2482, 0.2421], ["Ga", "2a", 0.5039, 0.0732, 0.0023], ["Sn", "2a", 0.8464, 0.3718, 0.1912], ["Se", "2a", 0.09, 0.0601, 0.1941], ["Se", "2a", 0.2121, 0.2449, 0.9241], ["Se", "2a", 0.3688, 0.412, 0.6948], ["Se", "2a", 0.4854, 0.2689, 0.439], ["Se", "2a", 0.6092, 0.056, 0.1958], ["Se", "2a", 0.7288, 0.2666, 0.9505], ["Se", "2a", 0.9546, 0.2755, 0.4351]]}}, "values": {"volume_Å3_per_atom": 29.65, "density_g_per_cm3": 4.44, "formation_energy_eV_per_atom": -0.559, "band_gap_eV": 1.55, "least_direct_gap_eV": 1.57, "magnetic_order": "none"}, "measured": ["Measured at an unlisted temperature: a = 7.577 Å, b = 6.666 Å, c = 13.023 Å and β = 106.68° (Luo et al., Chemistry of Materials, 2014; COD 4001921). The relaxed volume is 12.9% larger. In the measured cell, the relaxed fractional coordinates put every atom within 0.23 Å of its measured place."], "notes_on_the_results": {"notes": ["Relaxed Ga₄SnSe₇: space group Pc, 24 atoms in the primitive cell, 29.65 Å³ per atom, 4.44 g/cm³", "Neighbours: Ga1, Ga2, Ga3 and Ga4 have 4 Se at 2.40 to 2.54 Å [GaSe₄ tetrahedron, angles 101 to 123°]. Sn has 4 Se (2 at 2.82, 1 at 3.02 and 1 at 3.30 Å) [SnSe₄, all to one side, with angles of 82 to 160°; 1 more Se at 3.90 Å]. Se1, Se5 and Se6 have 2 Ga at 2.45 to 2.49 Å (101 to 107° apart) and 1 Sn at 2.82 to 3.02 Å. Se2 and Se4 have 3 Ga at 2.48 to 2.54 Å. Se3 has 2 Ga at 2.40 and 2.41 Å (105° apart). Se7 has 2 Ga at 2.43 and 2.44 Å (104° apart) and 1 Sn at 3.30 Å. The shortest Ga–Sn distance is 3.66 Å and Ga–Ga 3.80 Å.", "Formation energy: −0.559 eV per atom, from α-Ga (space group Cmce), grey Sn (space group Fd-3m) and trigonal Se (space group P3_121).", "Magnetism: no moments survive from a start with parallel spins.", "Band gap (revPBE): 1.55 eV, indirect, from a point near k = (0.33, 0, −0.36) to Γ. At their nearest, the two edges' k-points lie 0.28 Å⁻¹ apart. The least direct gap is 1.57 eV, at Γ. Here k is in the reciprocal axes of the conventional cell."]}, "run_times": {"this_calculation": ["The learned potential PET-MAD, first guess at the structure, which DFT may not use (24 atoms): 11 s on 4 vCPUs (AMD EPYC).", "revPBE single point (24 atoms, 18 k-points, spin-polarised): 39 s on 4 vCPUs (AMD EPYC).", "revPBE single point (24 atoms, 60 k-points): 66 s on 16 vCPUs (Intel Xeon).", "revPBE relaxation (24 atoms, 18 k-points, 8 steps): 20 s on 16 vCPUs (AMD EPYC).", "revPBE single point with band energies, 2 runs (24 atoms, 12 k-points): 41 s (bands at 60 k-points) and 69 s (bands at 27 k-points) on 16 vCPUs.", "revPBE single point with band energies (24 atoms, 12 k-points, bands at 11 k-points): 26 s on 4 vCPUs (AMD EPYC).", "Together these used 57 vCPU-minutes."]}}